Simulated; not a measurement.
{"formula": "PbAuCl6", "space_group": "C2/m", "property": "relaxed structure and formation energy", "method": {"name": "r²SCAN+rVV10", "program": "dft", "known_error": "On crystals of molecules or chains in our tests, it missed measured formation enthalpies by 0.07 eV per atom and volumes by 3% on average. Its competing phases and elements may have used any of our builds. Put on one zero, their energies agreed within 0.13 meV per atom in nine of ten, but about one magnetic run in fifty ended in another state."}, "notes": ["A learned potential took the relaxation's first steps, and DFT finished it. No distortion of lower symmetry was looked for, except any that an order of spins or orbitals brings, so the crystal may be unstable against one.", "The values with spin–orbit coupling rest on a further run, with no atom moved. All the others leave it out. In our tests on four compounds of Pb, formation energies lay 0.12 eV per atom below measured enthalpies on average without the coupling, and 0.03 below with it.", "The hull is built from a list of measured and predicted phases of these elements, in the same method. Most of those were relaxed by a learned potential and then loosely by DFT, which in a few left the potential's cell as it was.", "In our tests the cohesive energies of 22 transition metals missed by 0.4 eV per atom on average, and a compound carries its elements' errors in proportion.", "Without spin–orbit coupling, which lowers free atoms of Tl, Pb, Bi and Po, the cohesive energy is too high.", "The states at the Fermi level are averaged over about 0.1 eV.", "A label such as Cl1 counts that element's sites, in the structure's order.", "Through its 6 Cl, Pb shares edges with 2 Au. Through its 4 Cl, Au shares edges with 2 Pb.", "The formation energy is relative to fcc Pb, fcc Au and Cl₂ molecules.", "Our list of phases has no other structure of this formula, so none was compared."], "caution": "Some of these results are doubtful; see the notes after them.", "values": {"formation_energy_eV_per_atom": -0.746, "energy_above_hull_meV_per_atom": 67, "cohesive_energy_eV_per_atom": 2.59, "band_gap_eV": 0.0, "states_at_fermi_level_per_eV_per_atom": 0.11, "unenhanced_sommerfeld_coefficient_mJ_per_K2_per_mol_of_atoms": 0.26, "density_g_per_cm3": 4.81, "volume_Å3_per_atom": 26.6, "magnetic_order": "none", "formation_energy_with_spin_orbit_eV_per_atom": -0.719, "band_gap_with_spin_orbit_eV": 0.0, "states_at_fermi_level_with_spin_orbit_per_eV_per_atom": 0.11, "dimensions_of_bonding": 1, "is_polar": false, "nearest_neighbours_Å": {"Au–Cl": 2.3, "Pb–Cl": 2.59}, "neighbours": {"Pb": "6 Cl (2 at 2.59 and 4 at 2.93 Å, the nearest two 180° apart)", "Au": "4 Cl at 2.30 Å [AuCl₄ square]", "Cl1": "1 Pb at 2.59 Å and 1 Cl at 2.72 Å (Pb–Cl–Cl 174°)", "Cl2": "1 Au at 2.30 Å and 1 Pb at 2.93 Å (Au–Cl–Pb 97°)"}, "shortest_distances_of_other_pairs_Å": {"Pb–Au": 3.95}, "lowest_mixture_of_other_formulas": [{"formula": "PbAu2Cl8", "space_group": "I422", "share_of_atoms": 0.688, "formation_energy_eV_per_atom": -0.746, "structure_is_from": "OQMD"}, {"formula": "PbCl2", "space_group": "Pnma", "share_of_atoms": 0.188, "formation_energy_eV_per_atom": -1.464, "structure_is_from": "the Materials Project"}, {"formula": "Cl2", "space_group": "Cmce", "share_of_atoms": 0.125, "formation_energy_eV_per_atom": -0.207, "structure_is_from": "the Materials Project"}], "energy_above_that_mixture_meV_per_atom": 67}, "structure": {"cell": {"a": 7.891, "b": 6.954, "c": 7.9, "beta": 100.99}, "sites": [["Pb", "2a", 0, 0, 0], ["Au", "2c", 0, 0, 0.5], ["Cl", "4i", 0.3259, 0, 0.987], ["Cl", "8j", 0.066, 0.2321, 0.3159]], "relaxed_in": "r²SCAN+rVV10", "before_relaxation": {"source": "a calculated one from the Alexandria database", "space_group": "C2/m", "cell": {"a": 7.984, "b": 7.954, "c": 8.001, "beta": 96.96}, "sites": [["Pb", "2a", 0, 0, 0], ["Au", "2c", 0, 0, 0.5], ["Cl", "4i", 0.3277, 0, 0.9867], ["Cl", "8j", 0.0497, 0.2076, 0.3075]]}}, "notes_on_the_results": {"notes": ["The strongest bonds, judged by their lengths, form chains, and the shortest contact between those is Cl–Cl at 2.72 Å.", "Weak moments appear on a coarse mesh of k-points, but not on the finest.", "In our runs, under 1% of the halogen-rich crystals that began from a measured structure were metals without moments. So the real crystal may distort, split its valences or take moments, and have a gap, though HSE06 seldom opened one in such a metal's own structure."]}, "run_times": {"relaxation_and_ground_state": ["The learned potential PET-MAD, first guess at the structure, which DFT may not use (8 atoms): 9 s on 4 vCPUs (AMD EPYC).", "r²SCAN+rVV10 single point, 2 runs (8 atoms): 11 s (48 k-points, spin-polarised) and 12 s (147 k-points, light settings) on 4 vCPUs (Intel Xeon).", "r²SCAN+rVV10 single point, 11 runs (spin-polarised, light settings): from 5 s (8 atoms, 147 k-points) to 25 s (16 atoms, 72 k-points) on 16 vCPUs (Intel Xeon), summing to 2.0 min.", "r²SCAN+rVV10 relaxation, 3 runs (8 atoms, spin-polarised): from 15 s (192 k-points, 7 steps) to 42 s (484 k-points, 5 steps) on 16 vCPUs (Intel Xeon), summing to 98 s.", "r²SCAN+rVV10 single point with band energies (8 atoms, 256 k-points, bands at 308 k-points): 10 s on 16 vCPUs (Intel Xeon).", "r²SCAN+rVV10 single point with density of states (8 atoms, 108 k-points, 864-point k-mesh for the density of states): 9 s on 16 vCPUs (Intel Xeon).", "r²SCAN+rVV10+SOC single point with density of states (8 atoms, 108 k-points, 864-point k-mesh for the density of states): 27 s on 16 vCPUs (Intel Xeon).", "Together these used 73 vCPU-minutes."]}}